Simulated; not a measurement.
{"formula": "ThReI", "space_group": "R-3m", "property": "plasma frequency and Fermi velocity", "method": {"name": "r²SCAN+rVV10", "program": "The DFT code and BoltzTraP2 26.3.1", "known_error": "In our tests on 28 metals, its plasma frequencies missed the measured ones by 13% in the median and were mostly too high, most of all in the magnets Fe and FeSn, at 1.7 and 2.6 times the measured."}, "notes": ["BoltzTraP2 interpolated the bands from 2148 irreducible k-points. The sums over the Fermi surface are at 300 K, without spin–orbit coupling. The plasma frequency is Drude's, unscreened. All electrons are taken to have one mean free path λ, which isn't calculated. Correlations that make electrons heavier are left out."], "caution": "Some of these results are doubtful; see the notes after them.", "values": {"plasma_frequency_eV": 2.21, "rms_fermi_velocity_1e5_m_per_s": 3.34, "resistivity_times_mean_free_path_1e-16_ohm_m2": 37.7, "lowest_plasma_frequency_eV": 0.18, "highest_plasma_frequency_eV": 2.71, "resistivity_times_mean_free_path_along_best_axis_1e-16_ohm_m2": 25.2, "resistivity_times_mean_free_path_along_worst_axis_1e-16_ohm_m2": null}, "structure": {"cell": {"a": 4.22, "c": 36.149}, "sites": [["Th", "6c", 0, 0, 0.0566], ["Re", "6c", 0, 0, 0.3415], ["I", "6c", 0, 0, 0.2141]], "relaxed_in": "r²SCAN+rVV10", "starting_structure": "a calculated one from the Alexandria database"}, "ground_state": {"method": "r²SCAN+rVV10", "program": "dft", "energy_above_hull_meV_per_atom": 0, "magnetic_order": "none"}, "notes_on_the_results": {"notes": ["The plasma frequency is 2.71 eV in the ab plane and 0.18 along c, with a root mean square of 2.21. On their own k-mesh, these sums have 0.52 states per eV and atom at the Fermi level.", "The resistivity times λ is 25.2 × 10⁻¹⁶ Ω m² in the ab plane and 4000 along c, with a harmonic mean of 37.7. A product of over 999 isn't given as a value, since it is only rough, and the k-mesh's noise can make it far too low.", "A plasma frequency under 0.2 eV may be mostly the k-mesh's noise."]}, "run_times": {"this_property": ["r²SCAN+rVV10 single point with band energies (6 atoms, 338 k-points, bands at 49 k-points): 20 s on 4 vCPUs (Intel Xeon).", "r²SCAN+rVV10 single point with band energies, 9 runs (6 atoms, 338 k-points): from 13 s (bands at 130 k-points) to 72 s (bands at 910 k-points) on 16 vCPUs, summing to 4.1 min.", "BoltzTraP2, band interpolation and Boltzmann transport, 5 runs (6 atoms, 4 bands): from 3 s (49 irreducible k-points) to 26 s (2,148 irreducible k-points) on 4 vCPUs (Intel Xeon), summing to 41 s.", "Together these used 70 vCPU-minutes."]}}